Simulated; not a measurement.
{"formula": "CuReCl6", "space_group": "C2/m", "property": "magnetic ground state among collinear orders", "method": {"name": "r²SCAN+rVV10", "program": "dft", "known_error": "On oxides and halides that come out as metals without a U in our tests, it told rightly whether a magnet has a net moment or is an antiferromagnet in 25 of 44, and gave moments to 32 of 38 that have no magnetic order. Its competing phases and elements may have used any of our builds. Put on one zero, their energies agreed within 0.13 meV per atom in nine of ten, but about one magnetic run in fifty ended in another state."}, "notes": ["The moments are spins alone, and a site's is that within a sphere whose radius is about 0.4 of its atom's shortest bond. That holds only a third to three quarters of a 4d or 5d ion's spin.", "A label such as Cl1 counts that element's sites, in the structure's order.", "The values with spin–orbit coupling rest on a further run, with no atom moved and the spins started along c. All the others leave it out.", "The polarisation is averaged over about 0.1 eV.", "r²SCAN binds monovalent Cu in halides too weakly against divalent Cu and the metal, by 0.3 to 0.5 eV for each Cu atom in our tests against measurement. So it makes the real CuCl, CuBr and CuI unstable, and halides with less Cu too stable.", "Without a U, r²SCAN+rVV10 can turn an insulating oxide or halide with moments into a metal.", "The magnetic orders were compared without spin–orbit coupling, which is strong on Re, and can change which is lowest.", "r²SCAN+rVV10 can give a metal moments that are too large, or that the real one lacks, and can choose the wrong order."], "caution": "Some of these results are doubtful; see the notes after them.", "structure": {"cell": {"a": 6.152, "b": 10.418, "c": 6.002, "beta": 83.42}, "sites": [["Cu", "2a", 0, 0, 0], ["Re", "2c", 0, 0, 0.5], ["Cl", "4i", 0.3271, 0, 0.2604], ["Cl", "8j", 0.1375, 0.1539, 0.7371]], "relaxed_in": "r²SCAN+rVV10", "starting_structure": "a calculated one from the Alexandria database"}, "values": {"magnetic_order": "ferrimagnetic", "kind_of_order_is_decided_in_this_method": false, "net_moment_μB_per_formula_unit": 2.0, "magnetisation_T": 0.12, "site_moments_μB": {"Cu": -0.45, "Re": 1.67, "Cl1": 0.08}, "spin_polarisation_at_fermi_level_percent": 100, "whole_band_gap_of_the_insulating_spin_eV": 2.16, "with_spin_orbit": {"sizes_of_spin_moments_μB": {"Cu": 0.44, "Re": 1.62}, "net_spin_moment_μB_per_formula_unit": 1.94}, "without_it_on_the_same_k_points": {"sizes_of_spin_moments_μB": {"Cu": 0.45, "Re": 1.67}, "net_spin_moment_μB_per_formula_unit": 2.0}, "list_of_orders_from_another_structure_or_filling": [{"order": "parallel spins on Re with Cu opposed", "energy_meV_per_magnetic_atom": -109}, {"order": "spins opposed in none of the Re–Re pairs at 6.03 Å and all at 6.11 Å", "energy_meV_per_magnetic_atom": -97}, {"order": "spins opposed in half of the Re–Re pairs at 6.03 Å and all at 6.11 Å", "energy_meV_per_magnetic_atom": -76}, {"order": "spins opposed in all of the Re–Re pairs at 6.03 Å and half at 6.11 Å", "energy_meV_per_magnetic_atom": -73}, {"order": "parallel spins", "energy_meV_per_magnetic_atom": 0}]}, "ground_state": {"method": "r²SCAN+rVV10", "program": "dft", "energy_above_hull_meV_per_atom": 32}, "notes_on_the_results": {"notes": ["By their coarse meshes of k-points, the list's energies can be several meV off.", "The runs in the list of orders had another structure, spin state or filling of the orbitals than the ground state, so their energies don't measure the coupling of its spins.", "The magnetic order is undecided, since an order that lay near or below parallel spins in rougher runs has no final run on this structure. The values are for the lowest that has one.", "This is the lowest state found from 23 collinear starts. The list's distances and energies, per Re, are from rougher runs with fewer k-points, on one structure from earlier in the search, far from the final one. With the two compared states relaxed and with the full k-points, the best other state whose large spins aren't parallel (spins opposed in all of the pairs at 6.03 Å and half at 6.11 Å) lies 11.1 meV per Re higher. The gap depends on the magnetic order: on the k-points of the final runs in r²SCAN+rVV10, an order with opposed spins at +11.1 meV per Re has a gap of about 0.3 eV, where the given order has none. The list leaves out further states, from −8.8 up.", "Parallel spins gain 24 meV per Re by a distortion that changes the crystal's symmetry, to which an opposed order led.", "Another order, which lay 8.8 meV per Re below parallel spins in the rougher runs, has no final run on this state's structure. So their lead may be smaller.", "It is a half-metal, with its gap in the minority spin."]}}